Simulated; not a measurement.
{"material": "amorphous SiO₂/largely crystalline HfO₂ with an oxide layer of 50% Be and 50% P, at 3.6×10¹⁴ cations/cm²", "family": "thinner and thicker dipole layers between amorphous silica and largely crystalline hafnia", "design": {"dopant": "P", "codopant": "Be", "share": 50, "cations": 4}, "added_cations_1e14_per_cm2": {"Be": 1.81, "P": 1.81}, "method": "Learned potentials made this structure. NEP89 quenched the two films, and PET-MAD relaxed them, and then, with every mass set to 25 u, melted the middle of the stack at 5000 K, held it at 3200 K for 4.5 ps, cooled it to 1400 K in 9 ps and then to 100 K, and relaxed it. r²SCAN at 500 eV (PAW, Γ point, dipole correction) then relaxed it for up to 12 steps, towards 0.12 eV/Å. Atoms tagged 0 stayed where the potentials put them, and those tagged 2 moved as one body. The undoped stacks' and crystalline oxides' values were calculated beforehand in the DFT code, with the same PAW files. A threshold shift is the vacuum step of a blank, which is the same stack with a layer of HfO₂, less this stack's. In trials with P alone, at eight cations a cell, no chain of bonds joined the silica to the hafnia in 3 of 16 cells. The shift of such a cell is that of two separate faces with the oxide between them, and not of a bonded gate stack. The blank's layer has as many cations as this one. What HSE06 adds to the blank is taken from a blank with eight. No cell was tested for whether bonds still join the silica to the hafnia.", "check_against_measurements": "At this dose the method failed its check. With La, Al and Y, mean shifts from the blank were 0.165 V off, where predicting no shift gives 0.166, though the three came out in the measured order. From the stack with no layer, which wasn't the check's zero, they were 0.05 V off. The measured values were interpolated or scaled from other doses, and the other elements and quantities are unchecked at this one. No measured shift was compared for Be. No measured shift was compared for P.", "limits": "There is no silicon channel, gate metal or fixed charge, and the layer was put at the interface by hand. The potentials have no explicit long-range electrostatics. PET-MAD's energies favour large dipoles more than r²SCAN's do, so it probably exaggerates differences between layers. The slab's free faces can set its gap. The melt's height is fixed by an assumed volume for each oxide, which the added thickness mostly repeats.", "note": "This is one small glass. Its step scatters from glass to glass by 0.6 to 1.2 V, depending on the layer, so only the mean of many is a prediction. A state's shares are as the DFT code divides it among the atoms, and another division would give other shares.", "zero_of_the_shifts": "The blank only adds HfO₂ to HfO₂, which should shift nothing, yet its vacuum step lies 0.21 ± 0.05 V from that of the stack with no layer, for an unknown cause. So the zero of these shifts is unsure by about that much, and those from the blank were mostly more negative than the measured ones. This layer's mean shift is negative from the blank and positive from the stack with no layer, so the calculation doesn't show which way it moves a threshold.", "threshold_shift_of_all_cells_V": {"mean": -0.17, "standard_error": 0.089, "cells": 127, "mean_from_the_stack_with_no_layer": 0.041}, "r2SCAN": {"vacuum_step_hafnia_less_silica_eV": -2.544, "slab_gap_eV": 3.797, "highest_filled_state_shares": {"O": 0.94, "Si": 0.0, "Hf": 0.02, "P": 0.04, "Be": 0.0}, "lowest_empty_state_shares": {"O": 0.4, "Si": 0.0, "Hf": 0.6, "P": 0.0, "Be": 0.0}, "threshold_shift_V": 1.147, "largest_force_left_eV_per_angstrom": 0.102, "dopants": {"Be": {"effective_coordination_number": 3.36, "oxygen_bond_angstrom": 1.575, "share_of_its_oxygens_on_Si": 0.6, "share_of_its_oxygens_on_Hf": 0.4}, "P": {"effective_coordination_number": 3.86, "oxygen_bond_angstrom": 1.528, "share_of_its_oxygens_on_Si": 0.12, "share_of_its_oxygens_on_Hf": 0.62}}, "Si_O_Si_bridges": 44, "oxygens_on_one_Si": 8, "O_O_bonds": 0}, "structure_from_the_learned_potentials": {"cell_angstrom": [10.5, 10.5, 28.0], "elements": "O Si Si Si O O O Si O O O Si Si O Si O Si Si Si O Si O O Si O O O Si Si O O O O O Si O O Si O O Si O O O O Si O O Si O O O O Si O Si O O O Si Si O O Si O O O O O O O O O O O O O O O Hf O O O Hf O O O Hf O O Hf O Hf O O O O Hf O O O Hf O O Hf O O Hf Hf Hf O O O Hf O Hf O O O O O Hf Hf Hf Hf O O O Hf Hf O O Hf O O O Hf Hf Hf O Hf O O O O P Be O O O O Be O O P", "tags": "00111100000110111001000110100110001110100111110011010100111110001101111012212111111212121221211121122221122121122121221212122111122212221121222111111111111", "positions_angstrom": [[3.377, 3.662, 6.032], [4.443, 4.417, 7.015], [6.918, 6.28, 9.243], [3.444, 3.715, 12.426], [7.074, 8.053, 12.834], [1.264, 7.176, 12.341], [4.053, 10.207, 8.48], [3.452, 9.07, 7.477], [10.32, 10.194, 5.845], [0.429, 7.787, 7.128], [9.6, 4.135, 7.343], [2.788, 10.113, 11.931], [4.835, 0.516, 9.672], [0.727, 4.237, 5.388], [5.393, 2.605, 14.648], [4.934, 2.136, 9.872], [0.556, 8.14, 11.292], [1.226, 7.245, 8.477], [0.24, 4.218, 8.462], [2.966, 5.121, 13.107], [5.361, 7.169, 6.96], [0.87, 9.965, 8.3], [9.397, 2.346, 5.354], [7.953, 8.378, 11.543], [0.877, 1.377, 10.016], [4.699, 8.564, 6.573], [7.964, 2.137, 10.708], [9.644, 3.925, 5.756], [10.428, 0.563, 8.975], [1.6, 9.386, 11.104], [9.069, 10.497, 9.57], [4.219, 6.012, 6.893], [7.773, 5.666, 7.987], [6.551, 6.678, 5.968], [1.163, 1.974, 11.512], [8.679, 4.676, 15.13], [9.919, 3.898, 9.904], [0.819, 9.331, 6.8], [4.095, 2.865, 13.639], [2.749, 7.837, 8.315], [1.814, 3.294, 6.234], [7.619, 7.221, 10.388], [2.171, 3.241, 11.55], [2.021, 0.946, 12.421], [6.665, 3.315, 13.918], [6.747, 7.622, 14.331], [6.019, 4.172, 6.623], [0.948, 5.666, 8.573], [7.732, 0.558, 10.295], [6.418, 0.263, 9.386], [9.992, 1.498, 7.722], [10.403, 9.407, 16.974], [1.41, 1.772, 5.824], [5.014, 3.772, 9.868], [2.364, 9.515, 6.349], [7.235, 5.285, 6.478], [5.374, 8.397, 14.881], [4.518, 4.182, 11.339], [0.397, 7.677, 9.774], [9.084, 3.266, 11.228], [7.685, 4.584, 13.833], [4.112, 3.984, 8.54], [5.928, 7.349, 8.488], [10.37, 1.303, 6.14], [6.252, 4.868, 9.778], [10.194, 2.392, 12.02], [1.483, 3.366, 7.832], [7.527, 9.949, 11.437], [4.108, 10.459, 11.035], [8.418, 4.326, 12.328], [6.822, 5.988, 14.104], [8.346, 4.826, 5.361], [0.222, 1.53, 16.79], [3.386, 5.135, 20.828], [10.384, 10.384, 20.825], [8.638, 1.201, 19.014], [6.884, 7.663, 20.638], [5.349, 3.58, 18.66], [5.446, 3.138, 16.218], [3.523, 7.876, 18.511], [5.089, 6.419, 19.032], [0.237, 2.725, 14.548], [3.533, 1.014, 17.02], [10.385, 3.661, 22.214], [1.852, 9.026, 18.452], [8.634, 2.368, 22.585], [3.005, 4.023, 17.679], [1.635, 0.998, 21.108], [1.622, 1.45, 18.898], [5.134, 7.62, 22.594], [3.386, 3.66, 22.211], [5.147, 1.07, 19.034], [5.137, 0.997, 21.108], [3.248, 9.252, 16.006], [1.573, 6.559, 19.007], [8.28, 3.415, 17.851], [3.384, 2.409, 20.624], [6.826, 2.098, 18.386], [6.826, 5.949, 17.126], [1.639, 4.808, 22.645], [3.385, 10.382, 20.822], [8.635, 6.253, 21.125], [1.634, 2.367, 22.579], [1.808, 5.161, 15.298], [1.597, 5.442, 17.288], [8.635, 10.064, 22.642], [10.386, 5.137, 20.832], [6.865, 7.479, 18.522], [10.384, 8.917, 22.22], [1.758, 10.42, 16.916], [5.391, 0.98, 14.789], [5.135, 2.366, 22.58], [10.378, 2.413, 20.627], [8.505, 9.824, 16.39], [5.136, 4.807, 22.644], [10.348, 7.952, 18.452], [10.376, 7.664, 20.639], [8.632, 7.621, 22.6], [0.107, 4.223, 17.844], [6.884, 2.411, 20.625], [7.828, 8.264, 15.402], [8.634, 1.0, 21.11], [8.801, 5.18, 17.022], [5.137, 6.249, 21.122], [6.886, 3.66, 22.213], [8.362, 8.811, 18.217], [5.29, 8.79, 17.928], [9.209, 0.672, 15.044], [5.034, 10.275, 16.304], [3.385, 8.916, 22.217], [6.887, 5.136, 20.83], [1.636, 10.063, 22.639], [10.196, 2.408, 18.517], [5.134, 10.062, 22.64], [1.632, 7.621, 22.592], [8.637, 4.809, 22.646], [4.943, 4.961, 17.209], [3.587, 2.336, 18.553], [6.885, 8.915, 22.22], [3.409, 6.512, 17.124], [1.635, 6.25, 21.122], [6.886, 10.382, 20.825], [3.383, 7.66, 20.637], [8.681, 6.411, 18.961], [1.199, 0.35, 14.99], [3.054, 5.601, 14.559], [3.79, 8.511, 14.651], [2.986, 7.138, 14.4], [3.173, 9.102, 13.158], [10.361, 6.623, 16.945], [4.362, 5.197, 15.189], [2.348, 7.761, 13.125], [9.544, 8.406, 11.808], [6.918, 0.488, 17.002], [0.077, 1.413, 15.155]]}, "structure_after_r2SCAN": {"cell_angstrom": [10.5, 10.5, 28.0], "elements": "O Si Si Si O O O Si O O O Si Si O Si O Si Si Si O Si O O Si O O O Si Si O O O O O Si O O Si O O Si O O O O Si O O Si O O O O Si O Si O O O Si Si O O Si O O O O O O O O O O O O O O O Hf O O O Hf O O O Hf O O Hf O Hf O O O O Hf O O O Hf O O Hf O O Hf Hf Hf O O O Hf O Hf O O O O O Hf Hf Hf Hf O O O Hf Hf O O Hf O O O Hf Hf Hf O Hf O O O O P Be O O O O Be O O P", "tags": "00111100000110111001000110100110001110100111110011010100111110001101111012212111111212121221211121122221122121122121221212122111122212221121222111111111111", "positions_angstrom": [[3.377, 3.662, 6.032], [4.443, 4.417, 7.015], [6.926, 6.274, 9.229], [3.638, 3.305, 12.324], [7.282, 7.744, 12.885], [1.388, 6.873, 12.138], [4.053, 10.207, 8.48], [3.452, 9.07, 7.477], [10.32, 10.194, 5.845], [0.429, 7.787, 7.128], [9.6, 4.135, 7.343], [2.85, 9.898, 11.955], [4.859, 0.457, 9.69], [0.727, 4.237, 5.388], [5.568, 2.052, 14.455], [5.027, 2.081, 9.762], [0.632, 7.964, 11.251], [1.226, 7.245, 8.477], [0.24, 4.218, 8.462], [2.895, 4.544, 13.08], [5.361, 7.169, 6.96], [0.87, 9.965, 8.3], [9.397, 2.346, 5.354], [8.087, 8.215, 11.588], [0.869, 1.244, 10.068], [4.699, 8.564, 6.573], [8.109, 1.96, 10.771], [9.644, 3.925, 5.756], [10.428, 0.563, 8.975], [1.72, 9.168, 11.07], [9.087, 10.392, 9.53], [4.219, 6.012, 6.893], [7.773, 5.666, 7.987], [6.551, 6.678, 5.968], [1.254, 1.744, 11.551], [8.74, 4.134, 15.093], [9.96, 3.809, 9.89], [0.819, 9.331, 6.8], [4.299, 2.345, 13.439], [2.749, 7.837, 8.315], [1.814, 3.294, 6.234], [7.685, 7.164, 10.374], [2.473, 2.783, 11.357], [1.957, 0.64, 12.516], [6.838, 2.81, 13.76], [6.86, 7.157, 14.294], [6.019, 4.172, 6.623], [0.948, 5.666, 8.573], [7.798, 0.394, 10.362], [6.436, 0.108, 9.533], [9.992, 1.498, 7.722], [10.584, 8.671, 16.986], [1.41, 1.772, 5.824], [5.073, 3.721, 9.818], [2.364, 9.515, 6.349], [7.235, 5.285, 6.478], [5.467, 7.922, 14.781], [4.684, 4.022, 11.357], [0.319, 7.678, 9.72], [9.212, 3.126, 11.213], [7.769, 4.155, 13.777], [4.112, 3.984, 8.54], [5.928, 7.349, 8.488], [10.37, 1.303, 6.14], [6.259, 4.861, 9.748], [10.386, 2.406, 12.07], [1.483, 3.366, 7.832], [7.667, 9.787, 11.531], [4.117, 10.433, 11.07], [8.494, 4.149, 12.29], [6.893, 5.543, 14.053], [8.346, 4.826, 5.361], [0.351, 0.768, 16.794], [3.556, 4.336, 20.795], [10.554, 9.585, 20.792], [8.824, 0.411, 18.977], [7.054, 6.863, 20.605], [5.524, 2.812, 18.497], [5.546, 2.636, 15.977], [3.73, 7.152, 18.492], [5.258, 5.679, 19.008], [0.346, 2.021, 14.605], [3.726, 0.348, 16.967], [10.555, 2.862, 22.181], [2.046, 8.278, 18.421], [8.803, 1.568, 22.552], [3.16, 3.299, 17.591], [1.805, 0.198, 21.075], [1.795, 0.683, 18.857], [5.304, 6.82, 22.56], [3.556, 2.86, 22.178], [5.306, 0.329, 19.02], [5.306, 0.197, 21.075], [3.39, 8.633, 15.934], [1.724, 5.79, 18.987], [8.455, 2.638, 17.807], [3.553, 1.609, 20.591], [7.01, 1.343, 18.418], [6.967, 5.227, 17.09], [1.809, 4.008, 22.612], [3.555, 9.582, 20.789], [8.805, 5.454, 21.092], [1.804, 1.568, 22.546], [1.865, 4.796, 15.261], [1.747, 4.723, 17.26], [8.805, 9.265, 22.609], [10.556, 4.338, 20.799], [7.014, 6.742, 18.473], [10.554, 8.117, 22.187], [1.929, 9.71, 16.914], [5.55, 0.429, 14.688], [5.305, 1.567, 22.547], [10.547, 1.613, 20.594], [8.68, 9.16, 16.476], [5.305, 4.007, 22.61], [10.523, 7.207, 18.435], [10.546, 6.864, 20.606], [8.802, 6.822, 22.567], [0.273, 3.472, 17.799], [7.054, 1.611, 20.592], [7.866, 7.685, 15.496], [8.804, 0.201, 21.077], [8.937, 4.448, 17.012], [5.307, 5.449, 21.088], [7.056, 2.86, 22.18], [8.545, 8.068, 18.258], [5.463, 8.055, 17.858], [9.35, -0.068, 15.04], [5.216, 9.651, 16.165], [3.555, 8.116, 22.184], [7.057, 4.336, 20.797], [1.806, 9.263, 22.606], [10.359, 1.674, 18.489], [5.304, 9.263, 22.607], [1.802, 6.821, 22.559], [8.807, 4.009, 22.613], [5.07, 4.265, 17.065], [3.761, 1.623, 18.51], [7.055, 8.115, 22.186], [3.552, 5.821, 17.104], [1.805, 5.45, 21.089], [7.056, 9.583, 20.792], [3.553, 6.861, 20.604], [8.813, 5.624, 18.935], [1.342, -0.36, 14.981], [3.106, 5.144, 14.466], [3.88, 8.031, 14.534], [3.125, 6.668, 14.171], [3.287, 8.762, 13.076], [10.484, 5.894, 16.947], [4.413, 4.71, 15.071], [2.488, 7.397, 12.941], [9.673, 8.237, 11.896], [7.042, -0.173, 16.971], [0.209, 0.681, 15.154]]}, "run_times": ["melt and quench of 2 cells with the learned potential PET-MAD, 64 runs (155 atoms): 3,953 to 5,178 s each on 4 vCPUs (AMD EPYC).", "r²SCAN relaxation, 128 runs (155 atoms): 99 to 904 s each on 16 vCPUs (AMD EPYC, Intel Xeon).", "HSE06 single point, 3 runs (155 atoms): 358 to 512 s each on 16 vCPUs (AMD EPYC)."]}